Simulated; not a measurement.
{"formula": "LaPtZn2Ga", "space_group": "Imm2", "property": "optical response and colour of a metal", "method": {"name": "r²SCAN", "program": "dft", "known_error": "In our tests on 21 metals, its reflectance near 633 nm missed the measured one by 4 percentage points in the median, but by 19 to 28 in copper, TiN and AuAl₂, and in an earlier test by 38 in VN."}, "notes": ["The spectrum is that of independent particles, without local fields or spin–orbit coupling. The free electrons' damping isn't calculated, but taken as 0.1 eV. The transitions between bands are smeared by 0.1 eV, and their lifetimes, which would smooth peaks and dips, are left out.", "A reflectance is a flat surface's at normal incidence, and the colour is that of its mirror reflection in daylight. They and ε are means over polarisations. The film is free-standing and has that mean ε, and the sunlight is AM1.5G. The sphere is far smaller than the wavelength, and a value for a range is a mean over photon energy.", "r²SCAN misplaces the f levels of La, so the transitions from or to them are unreliable.", "The lowest plasmon is taken as the first energy at which ε₁ rises through zero with an ε₂ under 2, or under 5 if that zero is sharp. The strongest peak of energy loss can lie far higher. Over 8 eV ε₁ often grazes zero, so the plasmon can be many eV wide, and another zero could have counted. Its energy hasn't been tested against measurement."], "values": {"unscreened_plasma_energy_of_free_electrons_eV": 5.14, "least_unscreened_plasma_energy_over_polarisations_eV": 3.97, "polarisation_of_plasmon_and_onset": "along a", "lowest_plasmon_eV": 12.83, "interband_onset_eV": null, "reflectance_percent": {"450 nm": 49, "550 nm": 56, "633 nm": 62, "650 nm": 65}, "permittivity_at_633_nm": {"ε1": -7.5, "ε2": 12}, "interband_ε2": {"0.5 eV": 76, "0.75 eV": 56, "1 eV": 46, "1.25 eV": 33, "1.5 eV": 22, "2 eV": 12, "3 eV": 9.5, "5 eV": 6.3}, "plasmonic_quality_−ε1/ε2_at_633_nm": 0.65, "colour_CIELAB": {"L*": 80, "a*": 0, "b*": 7, "C*": 7}, "sunlight_absorbed_by_an_opaque_piece_percent": 34, "daylight_through_a_10_nm_film_percent": 33, "width_of_hyperbolic_range_eV": 0.0, "absorption_of_a_small_sphere_in_water_um2_per_um3": {"400 to 700 nm": 23, "700 to 1350 nm": 3.9}, "mean_interband_ε2_from_800_to_2500_nm": 45}, "structure": {"cell": {"a": 4.265, "b": 4.292, "c": 10.696}, "sites": [["La", "2a", 0, 0, 0], ["Pt", "2a", 0, 0, 0.3838], ["Zn", "2a", 0, 0, 0.6187], ["Zn", "2b", 0, 0.5, 0.2499], ["Ga", "2b", 0, 0.5, 0.7531]], "relaxed_in": "r²SCAN", "starting_structure": "a calculated one from the Alexandria database"}, "ground_state": {"method": "r²SCAN", "program": "dft", "energy_above_hull_meV_per_atom": 52, "magnetic_order": "none"}, "notes_on_the_results": {"notes": ["The free electrons' plasma energy is 5.14 eV (5.7 along a, 5.6 along b and 4.0 along c). The plasmon is given for light polarised along a, where the crystal conducts best. That polarisation's ε₁ first rises through zero at 3.51 eV, but with an ε₂ of 8.9 that is too damped to count as a plasmon. The lowest zero that is sharp, or has little loss, is the plasmon at 12.83 eV.", "Up to 8 eV, the mean ε₂ of the transitions between bands has a local peak of 4.8 at 7.2 eV. For light polarised along a, the ε₂ of the transitions between bands is already over 1 at 0.3 eV, the lowest energy that is looked at, so no onset is given. A clear window, in which it stays under 1 just above the plasmon, is looked for only where the plasmon lies under 5 eV.", "At 633 nm, depending on the polarisation, it reflects 64% along a, 61% along b and 59% along c, a contrast of 5 points.", "The absorption of a small sphere of it in water has no strong, clear peak between 0.5 and 5 eV, but rises to 82 μm² per μm³ by 5 eV. The sphere's plasmon needs ε₁ near −3.5 and a small ε₂.", "From 3.90 eV to 4.12 eV, ε₁ is negative for one polarisation and positive for another, and that is the widest of several such stretches. But to count as hyperbolic it has to be larger in size than ε₂ in both, and no such range is 0.05 eV wide. Within that stretch it comes nearest at 4.00 eV, where ε is −2.0 + 9.2i along a, −2.7 + 8.3i along b and 0.25 + 9.3i along c."]}, "run_times": {"this_property": ["r²SCAN single point with independent-particle optics (5 atoms, 576 k-points, 81 bands, k·p interpolation between the k-points): 72 s on 4 vCPUs (AMD EPYC)."]}}